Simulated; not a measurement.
{"formula": "LiBa2ReN4", "space_group": "P2_1/m", "property": "point defect", "of": {"defect": "Ba on Li's site"}, "method": {"name": "HSE06 supercell at one k-point, with the atoms held where r²SCAN left them after a search in PBEsol, and corrected for its size", "program": "VASP 6.6.1, with our DFT code for the band gap and the permittivities, and pydefect 0.10.1 for the correction"}, "notes": ["Charges from +1 to −1 were calculated, in a supercell of 64 atoms whose images lie 10.1 Å apart. There, at one mean-value k-point, away from Γ, VASP relaxed ten defect structures with PBEsol, and then, with r²SCAN, the best at each charge that the defect held. A relaxation stops, often at its first step in the second functional, once it is predicted to gain under 4 meV more in the first or 8 meV in the second, and that gain is counted. One that runs out of steps may have up to 50 meV left. The size correction (after Kumagai and Oba) uses a static permittivity of 12.5 to 14.1 by axis.", "Only the nearest neighbours are listed, so longer bonds may be left out.", "The remaining notes are on the crystal's structure and ground state.", "The gap in r²SCAN is typically 20 to 30% too narrow, by our tests."], "caution": "Some of these results are doubtful; see the notes after them.", "structure": {"cell": {"a": 6.54, "b": 6.002, "c": 7.485, "beta": 109.71}, "sites": [["Li", "2e", 0.15, 0.25, 0.3644], ["Ba", "2e", 0.6912, 0.25, 0.4217], ["Ba", "2e", 0.7647, 0.25, 0.946], ["Re", "2e", 0.2073, 0.25, 0.7861], ["N", "2e", 0.3727, 0.25, 0.0337], ["N", "2e", 0.3793, 0.25, 0.6343], ["N", "4f", 0.032, 0.0077, 0.7347]], "relaxed_in": "r²SCAN", "starting_structure": "a calculated one from the Materials Project"}, "values": {"host_band_gap_eV": 2.82, "stable_charges": [1, 0], "transition_levels": [{"charges": "+1/0", "above_valence_band_eV": 2.77, "below_conduction_band_eV": 0.05, "kind": "shallow donor"}]}, "ground_state": {"method": "r²SCAN", "program": "our DFT code", "energy_above_hull_meV_per_atom": 0, "magnetic_order": "none"}, "notes_on_the_results": {"notes": ["VASP then ran HSE06 on two of the defect's structures and on the perfect cell, with the atoms held. Those are the states that were stable in r²SCAN or might become so, and the hybrid hasn't tested any other charge. The valence-band top is the perfect cell's highest level, moved by r²SCAN's step from its k-point to the true top, and the gap of 2.8 eV is HSE06's by our DFT code. These values leave out spin–orbit coupling, which hardly changes the ground state's gap.", "As the Fermi level rises through the gap, the defect's charge goes from +1 to 0. (+1/0) is shallow: no deeper state of its electron was found, and a hydrogen-like model with a calculated band mass of 0.69 free-electron masses binds it by roughly 0.052 eV. No negative state was found to be stable in the gap.", "Counting from the valence-band top, the study from r²SCAN's energies, in the same gap, has (+1/0) shallow, about 0.052 eV from the conduction-band bottom by a hydrogen-like model.", "At a charge of +1, it has 4 N at 2.46 to 2.60 Å, where Li had 3 N at 1.94 to 2.07 Å, and lies 0.9 Å off the site.", "In HSE06 some of the charge is in a band at a charge of 0, so that state is left out.", "At a charge of −1 the extra electrons spread widely from each of the search's usual starting structures that settled in PBEsol, whose conduction band lies too low. So four distorted starting structures were relaxed again at a k-point where that band lies 0.49 eV higher. None gave a settled structure with those electrons localised in the gap. A DX centre isn't ruled out.", "These further numbers aren't settled. A state at a charge of 0 isn't counted, since some of the charge is in a band. If it is counted, then by HSE06's own states, at +1 and 0, (+1/0) lies 0.15 eV below the conduction-band bottom. The energy of so spread an electron depends on the cell. At its one k-point, the perfect crystal's lowest empty level lies 0.07 eV above the conduction-band bottom, and the electron gains up to 0.12 eV by exchange with itself.", "A shallow level's depth isn't the hybrid's own, since the model takes its mass and permittivity from the study in r²SCAN. HSE06 often makes so wide a gap too narrow, by a few tenths of an eV or, in the widest, by over 2 eV, so levels may lie further from one edge or both than is given, and one just inside the true gap may be missed."], "on_the_method": {"known_error": "This sort of defect wasn't checked systematically, but donors' levels deeper than 0.1 eV were 0.3 eV from measured ones on average, and anion vacancies' 0.5 eV."}}, "run_times": {"this_property": ["Our DFT code, r²SCAN single point (16 atoms, 36 k-points): 10 s on 4 vCPUs (AMD EPYC).", "Our DFT code, HSE06 single point with band energies (16 atoms, 36 k-points, bands at 2 k-points): 1.7 min on 16 vCPUs (AMD EPYC).", "Our DFT code, r²SCAN single point with band energies (16 atoms, 80 k-points, bands at 4 k-points): 13 s on 4 vCPUs (AMD EPYC).", "Our DFT code, r²SCAN DFPT Γ-point phonons, permittivity and Born charges with their ground state (16 atoms, 60 k-points, further k-points of its own for the field's response): 42 s on 16 vCPUs (AMD EPYC).", "pydefect, finite-size charge corrections, 10 runs: 2 s each on 4 vCPUs (Intel Xeon), summing to 20 s.", "Its runs, timed or not, include those on the perfect crystal, and the semilocal search for the defect's structures."]}}